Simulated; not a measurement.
{"formula": "ScFe4Sb12", "space_group": "Im-3", "property": "magnetic ground state among collinear orders", "method": {"name": "r²SCAN", "program": "dft", "known_error": "On metals of V to Ni other than oxides and halides in our tests, it told rightly whether a magnet has a net moment or is an antiferromagnet in 82 of 96, made strong magnets' net moments 14% too large on average, and gave moments to 13 of 22 that have no magnetic order. Its competing phases and elements may have used any of our builds. Put on one zero, their energies agreed within 0.13 meV per atom in nine of ten, but about one magnetic run in fifty ended in another state."}, "notes": ["The moments are spins alone, and a site's is that within a sphere whose radius is about 0.4 of its atom's shortest bond.", "The values with spin–orbit coupling rest on a further run, with no atom moved and the spins started along c. All the others leave it out.", "r²SCAN puts the magnetic metals Cr, Fe and Co too low in energy beside many of their compounds, so one that has been made can seem unstable, most of all where that element is among its competing phases.", "Plain r²SCAN's moments in the antiferromagnetic metals that we tested were about right where the measured ones are large, but 1 to 2 μB too high where those are about 2 μB or less. Plain r²SCAN also gives moments, small or large, to many metals that have no magnetic order."], "caution": "Some of these results are doubtful; see the notes after them.", "values": {"magnetic_order": "antiferromagnetic", "kind_of_order_is_decided_in_this_method": true, "net_moment_μB_per_formula_unit": 0.0, "site_moments_μB": {"Fe": [1.39, -1.39]}, "with_spin_orbit": {"sizes_of_spin_moments_μB": {"Fe": 1.4}}, "without_it_on_the_same_k_points": {"sizes_of_spin_moments_μB": {"Fe": 1.4}}, "list_of_orders": [{"order": "the ground state's order (spins opposed in all of the Fe–Fe pairs at 4.56 Å)", "energy_meV_per_magnetic_atom": -39}, {"order": "spins opposed in 1/3 of the Fe–Fe pairs at 4.56 Å", "energy_meV_per_magnetic_atom": -34}, {"order": "spins opposed in 2/3 of the Fe–Fe pairs at 4.56 Å", "energy_meV_per_magnetic_atom": -31}, {"order": "Fe opposed to Sc (spins opposed in all of the Fe–Sc pairs at 3.95 Å and none of the Fe–Fe pairs at 4.56 Å) (0.5 μB on Sc and 0.7 μB on Fe)", "energy_meV_per_magnetic_atom": 0}]}, "structure": {"cell": {"a": 9.158}, "sites": [["Sc", "2a", 0, 0, 0], ["Fe", "8c", 0.25, 0.25, 0.25], ["Sb", "24g", 0, 0.1586, 0.3323]], "relaxed_in": "r²SCAN", "starting_structure": "a calculated one from the Alexandria database"}, "ground_state": {"method": "r²SCAN", "program": "dft", "energy_above_hull_meV_per_atom": 118}, "notes_on_the_results": {"notes": ["By their coarse meshes of k-points, the list's energies can be several meV off.", "Spins are opposed in all of the Fe–Fe pairs at 4.58 Å and in none at 6.48 Å. The spins form alternating (111) layers, 2.6 Å apart.", "This is the lowest state found from 14 collinear starts. The list's distances and energies, per Fe, are from rougher runs with fewer k-points, on the structure relaxed from parallel spins. With the two compared states relaxed and with the full k-points, this state lies 46 meV per Fe below the state that parallel spins led to. Some spins of a parallel start turned over by themselves, so there is no relaxed parallel state to compare with. The list leaves out further states, from −28 up."]}}